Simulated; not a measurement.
{"formula": "AgInP2Se6", "space_group": "P-31c", "property": "band gap under pressure", "method": {"name": "r²SCAN+rVV10, from cells of slightly less and more volume with the shape and atoms relaxed, at 0 K", "program": "dft", "known_error": "In our tests of r²SCAN on nine mostly stiff crystals without moments, the gap's dE/d ln V was on average 1.0 eV from the measured one and its dE/dP 7 meV per GPa, though a soft crystal's error per GPa can be many times that."}, "notes": ["Its molecules, chains or layers are only weakly bound to one another, so the modulus, and any slope per GPa, is rough.", "The remaining notes are on the crystal's structure and ground state.", "r²SCAN+rVV10 puts Cu's and Ag's filled d levels too high, so such a compound's gap is typically 0.6 to 1.1 eV too narrow, and can close."], "caution": "Some of these results are doubtful; see the notes after them.", "values": {"gap_slope_with_pressure_meV_per_GPa": -3.7, "gap_slope_with_log_volume_eV": 0.09, "least_direct_gap_slope_with_log_volume_eV": 0.55, "hydrostatic_bulk_modulus_GPa": 24.7}, "structure": {"cell": {"a": 6.492, "c": 13.416}, "sites": [["Ag", "2c", "1/3", "2/3", 0.25], ["In", "2a", 0, 0, 0.25], ["P", "4f", "1/3", "2/3", 0.6656], ["Se", "12i", 0.0159, 0.3373, 0.6183]], "relaxed_in": "r²SCAN+rVV10", "starting_structure": "a measured one from the Crystallography Open Database"}, "ground_state": {"method": "r²SCAN+rVV10", "program": "dft", "energy_above_hull_meV_per_atom": 0, "band_gap_eV": 0.92, "magnetic_order": "none"}, "notes_on_the_results": {"notes": ["With 2% less and more volume (steps of 0.02 in ln V), and the shape and atoms relaxed, the pressure changes by +0.55 and −0.44 GPa, which is a bulk modulus of 24.7 GPa. Each 1% of volume changes a by 0.15% and c by 0.70%.", "The r²SCAN+rVV10 gap changes by 0 meV when squeezed and by +3 meV when stretched, so dE/d ln V is 0.09 eV and dE/dP is −3.7 meV per GPa. The two sides differ, so that slope is rough.", "The least direct gap changes by −9 meV when squeezed and by +13 meV when stretched, so its dE/d ln V is 0.55 eV and its dE/dP is −22.5 meV per GPa.", "A slope of under 1 eV in the volume is within the method's error, so even its sign is unsure."]}, "run_times": {"this_property": ["r²SCAN+rVV10 relaxation in a fixed cell, 7 runs (20 atoms, 108 k-points): from 12 s (1 step) to 28 s (4 steps) on 16 vCPUs (AMD EPYC), summing to 2.2 min.", "r²SCAN+rVV10 single point with band energies, 3 runs (20 atoms, 75 k-points, bands at 20 k-points): 11 to 16 s each on 16 vCPUs (AMD EPYC), summing to 39 s.", "Together these used 46 vCPU-minutes."]}}